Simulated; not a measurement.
{"material": "monolayer HfSe₂ on Ca₂N", "family": "contacts to monolayer semiconductors", "design": {"channel": "HfSe2", "contact": "Ca2N", "face": null}, "system": "monolayer HfSe₂ on Ca₂N", "channel": "HfSe₂", "contact": "Ca₂N", "contact_structure": "rhombohedral", "contact_face": "(0001)", "method": "One unstrained sheet on a slab of the contact, relaxed in r²SCAN+rVV10 by our DFT code, with 0.1 eV of Gaussian smearing, from a structure that the learned potential PET-MAD had chosen and relaxed. The free sheet's HSE06 band edges, with spin–orbit shifts from r²SCAN in VASP, are placed by the electrostatic potential at the sheet's innermost atoms. The values are the cells' weighted mean.", "check_against_measurements": {"summary": "Against published spectra of 18 monolayers on clean conductors (such as those of Bruix et al.), hole barriers were 0.20 eV off (root mean square, and 0.64 at worst), and the change from one channel to another 0.13 eV off, while three monolayer transistors' electron barriers (Xing et al. and Liu et al.) were 0.16 to 0.63 eV under the calculated ones. The change from one contact to another is much less sure: in those spectra it was 0.23 eV off, no better than predicting no change (0.20), and in devices, mostly of thicker flakes that were calculated as one sheet, it was 0.34 eV off against 0.42, a gain that rests on one laboratory's series, with only 5 of 14 large calculated changes measured at half their size or more. One more measured contact gave no result, as its relaxation didn't settle. A later comparison, with one spectrum each of MoSSe, WSSe, PtTe₂, phosphorene, arsenene and PbI₂ (such as that of Sakano et al.), was worse: their hole barriers were 0.38 eV off (0.73 for phosphorene), and a change of channel 0.41 eV, against 0.73 for predicting none. Beyond those, only the dichalcogenides of Mo and W, PtSe₂, InSe and GaSe were compared. The other properties, the metallic compounds and most of the other contacts weren't.", "properties": {"electron barrier": {"bar": "missed, with an error of 0.23 eV in a change of contact in spectra, against 0.20 for predicting no change, though it met the bar in devices and, over all the spectra, for a change of channel", "least_change_taken_as_resolved": "0.45 eV"}, "hole barrier": {"bar": "missed, with an error of 0.23 eV in a change of contact in spectra, against 0.20 for predicting no change, though it met the bar in devices and, over all the spectra, for a change of channel", "least_change_taken_as_resolved": "0.45 eV"}}, "failed": {"a barrier's change between two contacts, against spectra": "an error in a change of 0.23 eV, against a bar of 0.40 and 0.20 for predicting no change, though it beat that against devices"}}, "limits": "This is an ideal, clean and static contact to an undoped sheet, unlike a metal that is evaporated straight onto one. The free sheet's edges are moved rigidly, which leaves out the contact's screening of the gap and the mixing of their states. Barriers read from transistors can be far lower. Only pure Fe, Co and Ni have spin, and no charge density wave is looked for, though a contact's free top layer can relax into one. The sheet can shift one thin slab's work function by up to about 0.3 eV.", "caution": "Some of these results are doubtful; see the notes after them.", "definitions": "The electron barrier is the sheet's conduction edge less the Fermi level, and the hole barrier the Fermi level less its valence edge. The spacing is between the two facing planes of atoms. The work of separation parts the two without letting either relax.", "free_sheet": {"structure": "1T", "lattice_A": [3.754, 3.754], "ionisation_energy_eV": 5.908, "electron_affinity_eV": 4.772}, "values": {"electron_barrier_eV": 0.067, "hole_barrier_eV": 1.069, "work_function_of_slab_underside_eV": 3.574, "vacuum_level_change_on_adding_sheet_eV": 1.119, "rigid_work_of_separation_J_per_m2": 1.749, "spacing_between_outer_planes_A": 2.515}, "cells": [{"contact_thickness": "2 layers", "contact_strains": [0.0075, 0.0075], "area_A2": 146.49, "weight": 0.834, "values": {"electron_barrier_eV": 0.07, "hole_barrier_eV": 1.067, "work_function_of_slab_underside_eV": 3.548, "vacuum_level_change_on_adding_sheet_eV": 1.15, "rigid_work_of_separation_J_per_m2": 1.747, "spacing_between_outer_planes_A": 2.512}, "largest_force_eV_per_A": 0.02, "structure_from_learned_potential": {"cell_A": [[-0.0, 13.006, 0.0], [-11.263, -6.503, 0.0], [0.0, 0.0, 28.447]], "symbols": ["Hf", "Se", "Se", "Hf", "Se", "Se", "Hf", "Se", "Se", "Hf", "Se", "Se", "Hf", "Se", "Se", "Hf", "Se", "Se", "Hf", "Se", "Se", "Hf", "Se", "Se", "Hf", "Se", "Se", "Hf", "Se", "Se", "Hf", "Se", "Se", "Hf", "Se", "Se", "Ca", "Ca", "Ca", "Ca", "Ca", "Ca", "Ca", "Ca", "Ca", "Ca", "Ca", "Ca", "Ca", "N", "N", "N", "N", "N", "N", "N", "N", "N", "N", "N", "N", "N", "Ca", "Ca", "Ca", "Ca", "Ca", "Ca", "Ca", "Ca", "Ca", "Ca", "Ca", "Ca", "Ca", "Ca", "Ca", "Ca", "Ca", "Ca", "Ca", "Ca", "Ca", "Ca", "Ca", "Ca", "Ca", "Ca", "N", "N", "N", "N", "N", "N", "N", "N", "N", "N", "N", "N", "N", "Ca", "Ca", "Ca", "Ca", "Ca", "Ca", "Ca", "Ca", "Ca", "Ca", "Ca", "Ca", "Ca"], "positions_A": [[-15.481, 4.495, 19.885], [-15.532, 6.662, 21.399], [-13.639, 5.595, 18.178], [-11.75, 4.462, 19.816], [-11.777, 6.618, 21.344], [-9.831, 5.537, 18.178], [-13.698, 7.739, 19.836], [-13.673, 9.853, 21.415], [-11.724, 8.711, 18.236], [-15.512, 10.973, 19.831], [-15.462, 13.111, 21.422], [-13.613, 11.951, 18.163], [-9.84, 7.685, 19.883], [-9.892, 9.839, 21.44], [-7.907, 8.818, 18.328], [-11.809, 10.882, 19.892], [-11.768, 13.086, 21.408], [-9.895, 11.969, 18.343], [-13.618, 14.136, 19.838], [-13.597, 16.363, 21.348], [-11.788, 15.252, 18.188], [-6.013, 7.709, 19.886], [-6.065, 9.885, 21.442], [-4.171, 8.858, 18.228], [-7.989, 10.964, 19.984], [-8.024, 13.171, 21.447], [-6.164, 12.114, 18.341], [-9.925, 14.209, 19.896], [-9.873, 16.42, 21.352], [-8.093, 15.324, 18.248], [-6.168, 14.311, 19.899], [-6.127, 16.441, 21.419], [-4.336, 15.329, 18.173], [-7.945, 17.529, 19.838], [-7.952, 19.652, 21.402], [-6.062, 18.616, 18.16], [-0.027, -0.004, 15.752], [-0.859, 3.554, 15.719], [-3.412, 0.904, 15.75], [-6.04, -1.608, 15.594], [-8.708, -4.015, 15.604], [-1.677, 7.021, 15.757], [-4.297, 4.462, 15.844], [-6.814, 1.927, 15.707], [-9.458, -0.496, 15.588], [-2.582, 10.401, 15.745], [-5.249, 7.908, 15.73], [-7.821, 5.463, 15.759], [-10.302, 2.994, 15.741], [-2.861, 2.967, 14.555], [-3.739, 6.464, 14.564], [-6.32, 3.953, 14.556], [-8.887, 1.486, 14.473], [-0.256, 5.512, 14.484], [-4.6, 9.917, 14.478], [-7.244, 7.448, 14.491], [-9.809, 4.972, 14.499], [-1.114, 8.978, 14.5], [-5.429, 0.424, 14.479], [-8.068, -2.042, 14.432], [-10.705, -4.52, 14.478], [-1.997, -0.561, 14.498], [-1.439, 1.475, 13.258], [-2.316, 4.992, 13.288], [-4.845, 2.476, 13.282], [-7.449, -0.016, 13.178], [-10.126, -2.519, 13.183], [-3.159, 8.44, 13.262], [-5.756, 5.928, 13.293], [-8.324, 3.478, 13.254], [-10.954, 1.014, 13.224], [-3.979, -1.064, 13.225], [-6.621, -3.586, 13.187], [-9.257, 6.941, 13.231], [-0.552, 10.969, 13.262], [-9.819, 5.002, 9.493], [-10.686, -4.502, 9.493], [-2.022, -0.5, 9.493], [-4.621, 10.004, 9.493], [-7.22, 7.503, 9.493], [-0.289, 5.502, 9.493], [-2.888, 3.001, 9.493], [-5.487, 0.5, 9.493], [-8.086, -2.001, 9.493], [-1.155, 9.004, 9.493], [-3.754, 6.503, 9.493], [-6.354, 4.002, 9.493], [-8.953, 1.501, 9.493], [-1.444, 1.501, 8.192], [-2.31, 5.002, 8.192], [-4.91, 2.501, 8.192], [-7.509, 0.0, 8.192], [-10.108, -2.501, 8.192], [-3.177, 8.504, 8.192], [-5.776, 6.003, 8.192], [-8.375, 3.502, 8.192], [-10.975, 1.0, 8.192], [-4.043, -1.0, 8.192], [-6.642, -3.502, 8.192], [-9.242, 7.003, 8.192], [-0.578, 11.005, 8.192], [0.0, 0.0, 7.0], [-0.866, 3.502, 7.0], [-3.466, 1.0, 7.0], [-6.065, -1.501, 7.0], [-8.664, -4.002, 7.0], [-1.733, 7.003, 7.0], [-4.332, 4.502, 7.0], [-6.931, 2.001, 7.0], [-9.531, -0.5, 7.0], [-2.599, 10.505, 7.0], [-5.198, 8.004, 7.0], [-7.798, 5.502, 7.0], [-10.397, 3.001, 7.0]]}, "structure_after_dft": {"cell_A": [[-0.0, 13.006, 0.0], [-11.263, -6.503, 0.0], [0.0, 0.0, 28.447]], "symbols": ["Hf", "Se", "Se", "Hf", "Se", "Se", "Hf", "Se", "Se", "Hf", "Se", "Se", "Hf", "Se", "Se", "Hf", "Se", "Se", "Hf", "Se", "Se", "Hf", "Se", "Se", "Hf", "Se", "Se", "Hf", "Se", "Se", "Hf", "Se", "Se", "Hf", "Se", "Se", "Ca", "Ca", "Ca", "Ca", "Ca", "Ca", "Ca", "Ca", "Ca", "Ca", "Ca", "Ca", "Ca", "N", "N", "N", "N", "N", "N", "N", "N", "N", "N", "N", "N", "N", "Ca", "Ca", "Ca", "Ca", "Ca", "Ca", "Ca", "Ca", "Ca", "Ca", "Ca", "Ca", "Ca", "Ca", "Ca", "Ca", "Ca", "Ca", "Ca", "Ca", "Ca", "Ca", "Ca", "Ca", "Ca", "Ca", "N", "N", "N", "N", "N", "N", "N", "N", "N", "N", "N", "N", "N", "Ca", "Ca", "Ca", "Ca", "Ca", "Ca", "Ca", "Ca", "Ca", "Ca", "Ca", "Ca", "Ca"], "positions_A": [[-15.479, 4.486, 19.894], [-15.534, 6.659, 21.416], [-13.651, 5.596, 18.186], [-11.75, 4.461, 19.807], [-11.769, 6.612, 21.352], [-9.826, 5.548, 18.187], [-13.696, 7.722, 19.856], [-13.667, 9.85, 21.436], [-11.733, 8.721, 18.249], [-15.514, 10.969, 19.871], [-15.464, 13.117, 21.442], [-13.616, 11.956, 18.199], [-9.854, 7.689, 19.892], [-9.885, 9.838, 21.458], [-7.91, 8.824, 18.341], [-11.8, 10.88, 19.914], [-11.764, 13.086, 21.426], [-9.888, 11.971, 18.356], [-13.603, 14.147, 19.863], [-13.598, 16.375, 21.36], [-11.78, 15.243, 18.198], [-6.019, 7.717, 19.91], [-6.067, 9.891, 21.46], [-4.171, 8.845, 18.246], [-7.989, 10.963, 20.0], [-8.026, 13.165, 21.465], [-6.17, 12.107, 18.352], [-9.911, 14.214, 19.908], [-9.884, 16.414, 21.363], [-8.081, 15.329, 18.264], [-6.171, 14.3, 19.92], [-6.134, 16.433, 21.441], [-4.333, 15.332, 18.203], [-7.962, 17.531, 19.86], [-7.955, 19.653, 21.417], [-6.064, 18.613, 18.195], [-0.026, 0.004, 15.787], [-0.857, 3.556, 15.736], [-3.418, 0.915, 15.775], [-6.048, -1.594, 15.606], [-8.702, -4.008, 15.62], [-1.686, 7.02, 15.783], [-4.303, 4.465, 15.866], [-6.826, 1.928, 15.721], [-9.465, -0.499, 15.603], [-2.591, 10.407, 15.776], [-5.252, 7.92, 15.746], [-7.817, 5.466, 15.786], [-10.306, 2.99, 15.771], [-2.86, 2.975, 14.582], [-3.744, 6.47, 14.589], [-6.32, 3.957, 14.581], [-8.886, 1.489, 14.484], [-0.26, 5.522, 14.507], [-4.606, 9.923, 14.494], [-7.249, 7.453, 14.515], [-9.808, 4.975, 14.529], [-1.119, 8.983, 14.53], [-5.425, 0.428, 14.5], [-8.071, -2.036, 14.427], [-10.706, -4.511, 14.493], [-1.997, -0.553, 14.525], [-1.442, 1.476, 13.288], [-2.319, 4.997, 13.314], [-4.846, 2.48, 13.308], [-7.449, -0.012, 13.189], [-10.131, -2.516, 13.197], [-3.158, 8.444, 13.291], [-5.759, 5.932, 13.318], [-8.328, 3.485, 13.283], [-10.958, 1.02, 13.249], [-3.977, -1.062, 13.249], [-6.624, -3.586, 13.201], [-9.262, 6.942, 13.26], [-0.554, 10.973, 13.302], [-9.819, 5.002, 9.478], [-10.686, -4.502, 9.478], [-2.022, -0.5, 9.478], [-4.621, 10.004, 9.478], [-7.22, 7.503, 9.478], [-0.289, 5.502, 9.478], [-2.888, 3.001, 9.478], [-5.487, 0.5, 9.478], [-8.086, -2.001, 9.478], [-1.155, 9.004, 9.478], [-3.754, 6.503, 9.478], [-6.354, 4.002, 9.478], [-8.953, 1.501, 9.478], [-1.444, 1.501, 8.153], [-2.31, 5.002, 8.153], [-4.91, 2.501, 8.153], [-7.509, 0.0, 8.153], [-10.108, -2.501, 8.153], [-3.177, 8.504, 8.153], [-5.776, 6.003, 8.153], [-8.375, 3.502, 8.153], [-10.975, 1.0, 8.153], [-4.043, -1.0, 8.153], [-6.642, -3.502, 8.153], [-9.242, 7.003, 8.153], [-0.578, 11.005, 8.153], [0.0, 0.0, 6.991], [-0.866, 3.502, 6.991], [-3.466, 1.0, 6.991], [-6.065, -1.501, 6.991], [-8.664, -4.002, 6.991], [-1.733, 7.003, 6.991], [-4.332, 4.502, 6.991], [-6.931, 2.001, 6.991], [-9.531, -0.5, 6.991], [-2.599, 10.505, 6.991], [-5.198, 8.004, 6.991], [-7.798, 5.502, 6.991], [-10.397, 3.001, 6.991]]}}, {"contact_thickness": "2 layers", "contact_strains": [-0.0377, -0.0377], "area_A2": 195.32, "weight": 0.166, "values": {"electron_barrier_eV": 0.055, "hole_barrier_eV": 1.081, "work_function_of_slab_underside_eV": 3.706, "vacuum_level_change_on_adding_sheet_eV": 0.965, "rigid_work_of_separation_J_per_m2": 1.757, "spacing_between_outer_planes_A": 2.532}, "largest_force_eV_per_A": 0.02, "structure_from_learned_potential": {"cell_A": [[15.018, 0.0, 0.0], [-7.509, 13.006, 0.0], [0.0, 0.0, 28.698]], "symbols": ["Hf", "Se", "Se", "Hf", "Se", "Se", "Hf", "Se", "Se", "Hf", "Se", "Se", "Hf", "Se", "Se", "Hf", "Se", "Se", "Hf", "Se", "Se", "Hf", "Se", "Se", "Hf", "Se", "Se", "Hf", "Se", "Se", "Hf", "Se", "Se", "Hf", "Se", "Se", "Hf", "Se", "Se", "Hf", "Se", "Se", "Hf", "Se", "Se", "Hf", "Se", "Se", "Ca", "Ca", "Ca", "Ca", "Ca", "Ca", "Ca", "Ca", "Ca", "Ca", "Ca", "Ca", "Ca", "Ca", "Ca", "Ca", "Ca", "Ca", "Ca", "N", "N", "N", "N", "N", "N", "N", "N", "N", "N", "N", "N", "N", "N", "N", "N", "N", "N", "N", "Ca", "Ca", "Ca", "Ca", "Ca", "Ca", "Ca", "Ca", "Ca", "Ca", "Ca", "Ca", "Ca", "Ca", "Ca", "Ca", "Ca", "Ca", "Ca", "Ca", "Ca", "Ca", "Ca", "Ca", "Ca", "Ca", "Ca", "Ca", "Ca", "Ca", "Ca", "Ca", "Ca", "Ca", "Ca", "Ca", "Ca", "Ca", "N", "N", "N", "N", "N", "N", "N", "N", "N", "N", "N", "N", "N", "N", "N", "N", "N", "N", "N", "Ca", "Ca", "Ca", "Ca", "Ca", "Ca", "Ca", "Ca", "Ca", "Ca", "Ca", "Ca", "Ca", "Ca", "Ca", "Ca", "Ca", "Ca", "Ca"], "positions_A": [[12.181, 0.128, 20.111], [12.209, 2.268, 21.65], [14.065, 1.224, 18.445], [10.33, 3.326, 20.104], [10.346, 5.483, 21.662], [12.294, 4.407, 18.525], [8.445, 6.558, 20.154], [8.479, 8.766, 21.648], [10.29, 7.62, 18.526], [6.635, 9.862, 20.114], [6.559, 12.024, 21.642], [8.48, 10.995, 18.422], [15.937, 0.096, 20.125], [15.973, 2.238, 21.698], [17.878, 1.115, 18.537], [14.137, 3.342, 20.154], [14.119, 5.527, 21.662], [15.971, 4.408, 18.462], [12.219, 6.594, 20.157], [12.196, 8.772, 21.661], [14.074, 7.747, 18.526], [10.334, 9.866, 20.105], [10.33, 12.014, 21.644], [12.234, 10.931, 18.461], [19.766, 0.089, 20.16], [19.729, 2.258, 21.69], [21.644, 1.221, 18.538], [17.831, 3.312, 20.16], [17.857, 5.52, 21.642], [19.666, 4.431, 18.538], [15.994, 6.594, 20.104], [15.972, 8.748, 21.648], [17.901, 7.63, 18.418], [14.08, 9.88, 20.152], [14.117, 12.021, 21.698], [15.947, 10.875, 18.443], [23.5, 0.058, 20.126], [23.489, 2.248, 21.642], [25.294, 1.154, 18.418], [21.589, 3.373, 20.159], [21.588, 5.521, 21.696], [23.471, 4.436, 18.461], [19.747, 6.626, 20.126], [19.75, 8.782, 21.643], [21.665, 7.68, 18.447], [17.84, 9.796, 20.11], [17.859, 11.984, 21.641], [19.729, 10.927, 18.56], [-4.402, 11.632, 16.012], [-3.928, 8.229, 15.881], [-1.18, 10.227, 15.995], [1.57, 12.351, 15.964], [-0.821, 6.764, 15.878], [1.923, 8.932, 15.962], [4.711, 10.935, 15.776], [-0.469, 3.386, 15.995], [2.36, 5.475, 16.011], [5.054, 7.507, 15.966], [7.839, 9.522, 15.962], [-0.002, -0.059, 15.964], [2.734, 2.103, 15.885], [5.559, 4.056, 15.884], [8.271, 6.188, 15.998], [5.839, 0.636, 15.882], [8.666, 2.694, 16.009], [11.374, 4.805, 15.88], [11.878, 1.344, 15.959], [-1.97, 8.414, 14.665], [-1.643, 4.974, 14.664], [1.163, 7.059, 14.732], [3.893, 9.101, 14.662], [1.526, 3.665, 14.703], [4.32, 5.67, 14.717], [7.052, 7.731, 14.689], [1.953, 0.224, 14.715], [4.709, 2.264, 14.642], [7.514, 4.32, 14.703], [10.232, 6.41, 14.666], [-5.178, 9.802, 14.735], [-2.421, 11.814, 14.704], [7.854, 0.898, 14.713], [10.634, 2.938, 14.733], [0.763, 10.508, 14.687], [3.53, 12.556, 14.658], [13.821, 1.559, 14.687], [6.705, 11.145, 14.66], [-3.19, 10.03, 13.412], [-2.801, 6.6, 13.342], [-0.012, 8.662, 13.399], [2.704, 10.722, 13.359], [0.365, 5.221, 13.41], [3.114, 7.27, 13.418], [5.894, 9.304, 13.36], [0.753, 1.817, 13.412], [3.512, 3.886, 13.383], [6.299, 5.914, 13.414], [9.038, 7.984, 13.402], [-6.338, 11.387, 13.418], [3.901, 0.418, 13.383], [6.71, 2.49, 13.381], [9.44, 4.548, 13.411], [-0.436, 12.068, 13.412], [9.84, 1.142, 13.415], [12.608, 3.153, 13.4], [5.527, 12.776, 13.357], [1.976, 0.228, 9.569], [-5.138, 9.811, 9.569], [-2.371, 11.865, 9.569], [7.904, 0.913, 9.569], [-1.976, 8.442, 9.569], [0.79, 10.496, 9.569], [3.557, 12.55, 9.569], [-1.581, 5.02, 9.569], [1.186, 7.073, 9.569], [3.952, 9.127, 9.569], [6.718, 11.18, 9.569], [13.832, 1.597, 9.569], [1.581, 3.651, 9.569], [4.347, 5.704, 9.569], [7.114, 7.758, 9.569], [4.742, 2.282, 9.569], [7.509, 4.335, 9.569], [10.275, 6.389, 9.569], [10.671, 2.966, 9.569], [-3.162, 10.04, 8.255], [-2.766, 6.617, 8.255], [0.0, 8.671, 8.255], [2.766, 10.724, 8.255], [0.395, 5.248, 8.255], [3.162, 7.302, 8.255], [5.928, 9.355, 8.255], [0.79, 1.825, 8.255], [3.557, 3.879, 8.255], [6.323, 5.932, 8.255], [9.09, 7.986, 8.255], [-6.323, 11.409, 8.255], [3.952, 0.456, 8.255], [6.718, 2.51, 8.255], [9.485, 4.564, 8.255], [-0.395, 12.093, 8.255], [9.88, 1.141, 8.255], [12.647, 3.194, 8.255], [5.533, 12.778, 8.255], [-4.347, 11.637, 7.0], [-3.952, 8.214, 7.0], [-1.186, 10.268, 7.0], [1.581, 12.321, 7.0], [-0.79, 6.845, 7.0], [1.976, 8.899, 7.0], [4.742, 10.952, 7.0], [-0.395, 3.423, 7.0], [2.371, 5.476, 7.0], [5.138, 7.53, 7.0], [7.904, 9.583, 7.0], [0.0, 0.0, 7.0], [2.766, 2.054, 7.0], [5.533, 4.107, 7.0], [8.299, 6.161, 7.0], [5.928, 0.684, 7.0], [8.695, 2.738, 7.0], [11.461, 4.792, 7.0], [11.856, 1.369, 7.0]]}, "structure_after_dft": {"cell_A": [[15.018, 0.0, 0.0], [-7.509, 13.006, 0.0], [0.0, 0.0, 28.698]], "symbols": ["Hf", "Se", "Se", "Hf", "Se", "Se", "Hf", "Se", "Se", "Hf", "Se", "Se", "Hf", "Se", "Se", "Hf", "Se", "Se", "Hf", "Se", "Se", "Hf", "Se", "Se", "Hf", "Se", "Se", "Hf", "Se", "Se", "Hf", "Se", "Se", "Hf", "Se", "Se", "Hf", "Se", "Se", "Hf", "Se", "Se", "Hf", "Se", "Se", "Hf", "Se", "Se", "Ca", "Ca", "Ca", "Ca", "Ca", "Ca", "Ca", "Ca", "Ca", "Ca", "Ca", "Ca", "Ca", "Ca", "Ca", "Ca", "Ca", "Ca", "Ca", "N", "N", "N", "N", "N", "N", "N", "N", "N", "N", "N", "N", "N", "N", "N", "N", "N", "N", "N", "Ca", "Ca", "Ca", "Ca", "Ca", "Ca", "Ca", "Ca", "Ca", "Ca", "Ca", "Ca", "Ca", "Ca", "Ca", "Ca", "Ca", "Ca", "Ca", "Ca", "Ca", "Ca", "Ca", "Ca", "Ca", "Ca", "Ca", "Ca", "Ca", "Ca", "Ca", "Ca", "Ca", "Ca", "Ca", "Ca", "Ca", "Ca", "N", "N", "N", "N", "N", "N", "N", "N", "N", "N", "N", "N", "N", "N", "N", "N", "N", "N", "N", "Ca", "Ca", "Ca", "Ca", "Ca", "Ca", "Ca", "Ca", "Ca", "Ca", "Ca", "Ca", "Ca", "Ca", "Ca", "Ca", "Ca", "Ca", "Ca"], "positions_A": [[12.199, 0.113, 20.098], [12.207, 2.264, 21.636], [14.073, 1.221, 18.44], [10.34, 3.334, 20.078], [10.355, 5.488, 21.638], [12.298, 4.395, 18.496], [8.452, 6.572, 20.153], [8.476, 8.769, 21.636], [10.278, 7.624, 18.496], [6.618, 9.852, 20.099], [6.569, 12.019, 21.628], [8.477, 10.993, 18.413], [15.955, 0.096, 20.113], [15.98, 2.243, 21.674], [17.873, 1.117, 18.504], [14.122, 3.341, 20.153], [14.109, 5.531, 21.638], [15.959, 4.416, 18.445], [12.22, 6.593, 20.105], [12.195, 8.76, 21.638], [14.083, 7.759, 18.497], [10.337, 9.85, 20.079], [10.339, 12.008, 21.62], [12.237, 10.919, 18.445], [19.753, 0.088, 20.124], [19.729, 2.258, 21.655], [21.645, 1.221, 18.505], [17.838, 3.321, 20.125], [17.85, 5.515, 21.619], [19.668, 4.434, 18.504], [15.982, 6.595, 20.079], [15.976, 8.747, 21.636], [17.9, 7.636, 18.412], [14.086, 9.866, 20.152], [14.108, 12.025, 21.673], [15.946, 10.885, 18.439], [23.489, 0.071, 20.112], [23.489, 2.257, 21.62], [25.299, 1.153, 18.412], [21.596, 3.363, 20.124], [21.59, 5.512, 21.673], [23.482, 4.446, 18.445], [19.742, 6.608, 20.112], [19.744, 8.774, 21.628], [21.659, 7.675, 18.44], [17.842, 9.815, 20.099], [17.856, 11.992, 21.628], [19.729, 10.928, 18.542], [-4.402, 11.634, 16.014], [-3.929, 8.233, 15.874], [-1.182, 10.228, 15.978], [1.567, 12.348, 15.956], [-0.817, 6.766, 15.872], [1.924, 8.924, 15.96], [4.713, 10.937, 15.781], [-0.462, 3.388, 15.978], [2.365, 5.475, 16.014], [5.061, 7.507, 15.955], [7.848, 9.526, 15.959], [-0.0, -0.053, 15.955], [2.736, 2.102, 15.869], [5.559, 4.06, 15.867], [8.273, 6.184, 15.979], [5.842, 0.636, 15.867], [8.666, 2.693, 16.013], [11.375, 4.804, 15.873], [11.874, 1.351, 15.961], [-1.965, 8.415, 14.663], [-1.641, 4.974, 14.663], [1.168, 7.058, 14.727], [3.897, 9.103, 14.668], [1.529, 3.668, 14.695], [4.328, 5.673, 14.708], [7.058, 7.732, 14.679], [1.954, 0.229, 14.708], [4.712, 2.266, 14.642], [7.52, 4.321, 14.694], [10.235, 6.414, 14.664], [-5.175, 9.806, 14.728], [-2.419, 11.813, 14.695], [7.856, 0.894, 14.707], [10.636, 2.939, 14.728], [0.766, 10.506, 14.679], [3.532, 12.56, 14.668], [13.822, 1.563, 14.679], [6.708, 11.146, 14.668], [-3.186, 10.031, 13.404], [-2.796, 6.601, 13.351], [-0.006, 8.66, 13.396], [2.711, 10.722, 13.368], [0.37, 5.223, 13.404], [3.12, 7.273, 13.413], [5.899, 9.31, 13.367], [0.755, 1.819, 13.403], [3.517, 3.89, 13.38], [6.306, 5.917, 13.403], [9.043, 7.987, 13.396], [-6.336, 11.389, 13.413], [3.903, 0.418, 13.38], [6.718, 2.488, 13.379], [9.446, 4.548, 13.404], [-0.43, 12.066, 13.403], [9.845, 1.141, 13.413], [12.61, 3.155, 13.396], [5.528, 12.777, 13.368], [1.976, 0.228, 9.591], [-5.138, 9.811, 9.591], [-2.371, 11.865, 9.591], [7.904, 0.913, 9.591], [-1.976, 8.442, 9.591], [0.79, 10.496, 9.591], [3.557, 12.55, 9.591], [-1.581, 5.02, 9.591], [1.186, 7.073, 9.591], [3.952, 9.127, 9.591], [6.718, 11.18, 9.591], [13.832, 1.597, 9.591], [1.581, 3.651, 9.591], [4.347, 5.704, 9.591], [7.114, 7.758, 9.591], [4.742, 2.282, 9.591], [7.509, 4.335, 9.591], [10.275, 6.389, 9.591], [10.671, 2.966, 9.591], [-3.162, 10.04, 8.255], [-2.766, 6.617, 8.255], [0.0, 8.671, 8.255], [2.766, 10.724, 8.255], [0.395, 5.248, 8.255], [3.162, 7.302, 8.255], [5.928, 9.355, 8.255], [0.79, 1.825, 8.255], [3.557, 3.879, 8.255], [6.323, 5.932, 8.255], [9.09, 7.986, 8.255], [-6.323, 11.409, 8.255], [3.952, 0.456, 8.255], [6.718, 2.51, 8.255], [9.485, 4.564, 8.255], [-0.395, 12.093, 8.255], [9.88, 1.141, 8.255], [12.647, 3.194, 8.255], [5.533, 12.778, 8.255], [-4.347, 11.637, 7.038], [-3.952, 8.214, 7.038], [-1.186, 10.268, 7.038], [1.581, 12.321, 7.038], [-0.79, 6.845, 7.038], [1.976, 8.899, 7.038], [4.742, 10.952, 7.038], [-0.395, 3.423, 7.038], [2.371, 5.476, 7.038], [5.138, 7.53, 7.038], [7.904, 9.583, 7.038], [0.0, 0.0, 7.038], [2.766, 2.054, 7.038], [5.533, 4.107, 7.038], [8.299, 6.161, 7.038], [5.928, 0.684, 7.038], [8.695, 2.738, 7.038], [11.461, 4.792, 7.038], [11.856, 1.369, 7.038]]}}], "notes_on_the_results": {"notes": ["in the first cell, the contact's top layer has distorted, by up to 0.14 Å, as in a charge density wave that fits this cell or by the sheet's pull, while the slab's bottom was held flat, so the barriers and the step in the vacuum level include any change that this makes in the contact", "in the second cell, the contact's top layer has distorted, by up to 0.15 Å, as in a charge density wave that fits this cell or by the sheet's pull, while the slab's bottom was held flat, so the barriers and the step in the vacuum level include any change that this makes in the contact", "in the slab's own method the sheet's conduction edge lies at −0.10 eV from the Fermi level, so with 0.1 eV of smearing electrons enter that band and hold the Fermi level there; the electron barrier uses HSE06's edge with its spin–orbit shift, which lies at +0.17 eV from that one", "the sheet is chemically bound, by over 1 J/m², so mixed states may lie in its gap, and the barriers only say where the free sheet's edges would lie"]}, "run_times": ["starting structure from the learned potential PET-MAD, 2 runs (114 to 162 atoms): 73 to 90 s each on 16 vCPUs (AMD EPYC).", "r²SCAN+rVV10 relaxation in our DFT code, 2 runs (114 to 162 atoms): 293 to 1,054 s each on 60 vCPUs (AMD EPYC, Intel Xeon).", "r²SCAN+rVV10 single point in our DFT code (114 atoms): 493 s on 60 vCPUs (AMD EPYC).", "r²SCAN+rVV10 single points on the whole and its two parts in our DFT code (114 atoms): 526 s on 60 vCPUs (Intel Xeon).", "r²SCAN+rVV10 single point in our DFT code (162 atoms): 460 s on 60 vCPUs (Intel Xeon).", "r²SCAN+rVV10 single points on the whole and its two parts in our DFT code (162 atoms): 638 s on 60 vCPUs (Intel Xeon)."]}